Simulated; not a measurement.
{"material": "amorphous Ge₀.₅Si₀.₅O₁.₂₂N₀.₅₂ on 4H-SiC", "family": "amorphous insulators on GaN and silicon carbide", "design": {"channel": "4H-SiC", "host": "Si", "guest": "Ge", "share": 0.5, "nitrogen": 0.3}, "what": "band alignment of amorphous Ge₀.₅Si₀.₅O₁.₂₂N₀.₅₂ on 4H-SiC(0001)", "method": "The line-up is the mean of 10 stacks in r²SCAN, and the insulator's edges are the median of 4 vibrating cells in dielectric-dependent PBE0. All were quenched with the learned potential PET-MAD. The channel's edges are HSE06's, with spin–orbit coupling. The code is our DFT code, but for the channel's lattice and spin–orbit shift and the permittivity, which are VASP's. The interfaces are abrupt, with no interlayer. A stack has a gap if r²SCAN gives it over 0.3 eV at its one k-point. The others are averaged in, and the barriers are unsound if they are the majority. The optical permittivity is from r²SCAN in VASP.", "check_against_measurements": {"summary": "Barriers for holes were compared with 18 photoemission values from three groups, mostly of simple oxides on GaN. A change of insulator within one group's values was 0.63 eV off, against 1.03 eV for predicting no change, but among the metal oxides alone it was hardly better than predicting no change. Barriers for electrons failed the same check (1.6 eV off, no better than no change), and oxynitrides, the interface's own dipole and the other properties are unchecked.", "properties": {"barrier for holes": {"bar": "missed, with an error in a change of 0.63 eV, where 0.5 was allowed and predicting no change gives 1.03", "least_change_taken_as_resolved": "0.65 eV"}}, "failed": {"barrier for electrons": "an error in a change of 1.63 eV, against a bar of 0.50 and 1.60 for predicting no change"}}, "known_limit": "Against 12 measured cases on GaN and SiC, ten of this method's conduction edges were within about 0.8 eV, as often high as low. MgO's was about 3 eV too low, and that of an oxide of Al and Ti 1.5 eV too high. So a change in the barrier for electrons between insulators was no better than predicting none.", "caveats": ["By our own rule, a cell is partly crystallised if its cations' strongest Bragg peak is over half a perfect crystal's. Glassy ones have 0.15 to 0.4 of it, and some lie between.", "The hybrid's gaps of these glasses can miss those of real films by about 2 eV either way. Silica's is 9.9 eV against a measured 8.9 (Afanas'ev and Stesmans, 2000), and MgO's barriers on GaN are 2.3 eV for holes and 0.1 for electrons, against a measured 1.2 and 2.8 (Supardan and colleagues, 2019)."], "against_photoemission": "This very pair wasn't compared. In the check's SiO₂ on 4H-SiC, the insulator's conduction edge over the channel's valence edge is 0.13 eV above one group's measured value, and the barrier for holes is 0.88 eV above one group's measured value. Nitrogen moves the valence edge, and this design may miss by another amount.", "percent_of_stacks_with_a_gap": 50.0, "channel_gap_ev": 3.137, "values": {"electron_barrier_ev": 0.963, "hole_barrier_ev": 1.322, "insulator_gap_ev": 5.422, "density_g_cm3": 3.251, "optical_permittivity": 2.852}, "standard_errors_of_sampling": {"electron_barrier_ev": 0.34, "hole_barrier_ev": 0.202, "insulator_gap_ev": 0.287, "density_g_cm3": 0.037, "optical_permittivity": 0.038}, "partly_crystallised_but_counted_with_the_rest": {"stacks": "0 of 10", "cells_of_the_glass": "0 of 4"}, "definitions": "The barrier for holes is the channel's valence edge less the insulator's, and that for electrons is the insulator's conduction edge less the channel's. By our own rule, the glass's valence edge passes over one filled level for every 20 anions, which in oxides usually puts it 0.2 to 0.7 eV under the highest, and with nitrogen can put it further. Its conduction edge passes over up to as many empty levels that are spread over fewer than ten atoms.", "run_times": ["r²SCAN and HSE06 on the channel's crystal in our DFT code (8 atoms): 8 s on 16 vCPUs (Intel Xeon).", "melt, quench and vibrations of the glass with PET-MAD, 6 runs (115 atoms): 1,892 to 2,692 s each on 4 vCPUs (AMD EPYC).", "r²SCAN relaxation of the glass in our DFT code, 4 runs (115 atoms): 152 to 1,312 s each on 16 vCPUs (AMD EPYC, Intel Xeon).", "levels of the glass in our DFT code, once with HSE06 and twice with dielectric-dependent PBE0, 4 runs (115 atoms): 278 to 734 s each on 16 vCPUs (AMD EPYC, Intel Xeon).", "r²SCAN relaxation of the glass in our DFT code, with no result, 2 runs: 545 to 793 s each on 16 vCPUs (AMD EPYC, Intel Xeon).", "melt and quench of the insulator on the channel with PET-MAD, 10 runs (288 atoms): 739 to 2,581 s each on 16 vCPUs (AMD EPYC, Intel Xeon).", "r²SCAN relaxation of the stack in our DFT code, 10 runs (384 atoms): 263 to 826 s each on 16 vCPUs (AMD EPYC, Intel Xeon)."]}